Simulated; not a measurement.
{"material": "amorphous Si₀.₈Ba₀.₂O₁.₈ on 4H-SiC", "family": "amorphous insulators on GaN and silicon carbide", "design": {"channel": "4H-SiC", "host": "Si", "guest": "Ba", "share": 0.2, "nitrogen": 0}, "what": "one periodic stack of amorphous Si₀.₈Ba₀.₂O₁.₈ and 4H-SiC(0001), with two interfaces", "formula": "Ba7C120H24O75Si148", "method": "Quenched from the melt with the learned potential PET-MAD, and partly relaxed in r²SCAN with the channel's inner planes held. The barriers use this stack's line-up, HSE06 edges for the channel, and dielectric-dependent PBE0 edges for the vibrating glass. The channel is two mirrored halves, whose backs are capped with hydrogen and face each other across a gap.", "check_against_measurements": {"summary": "Barriers for holes were compared with 18 photoemission values from three groups, mostly of simple oxides on GaN. A change of insulator within one group's values was 0.63 eV off, against 1.03 eV for predicting no change, but among the metal oxides alone it was hardly better than predicting no change. Barriers for electrons failed the same check (1.6 eV off, no better than no change), and oxynitrides, the interface's own dipole and the other properties are unchecked.", "properties": {"barrier for holes": {"bar": "missed, with an error in a change of 0.63 eV, where 0.5 was allowed and predicting no change gives 1.03", "least_change_taken_as_resolved": "0.65 eV"}}, "failed": {"barrier for electrons": "an error in a change of 1.63 eV, against a bar of 0.50 and 1.60 for predicting no change"}}, "known_limit": "Against 12 measured cases on GaN and SiC, ten of this method's conduction edges were within about 0.8 eV, as often high as low. MgO's was about 3 eV too low, and that of an oxide of Al and Ti 1.5 eV too high. So a change in the barrier for electrons between insulators was no better than predicting none.", "caveats": ["By our own rule, a cell is partly crystallised if its cations' strongest Bragg peak is over half a perfect crystal's. Glassy ones have 0.15 to 0.4 of it, and some lie between.", "The hybrid's gaps of these glasses can miss those of real films by about 2 eV either way. Silica's is 9.9 eV against a measured 8.9 (Afanas'ev and Stesmans, 2000), and MgO's barriers on GaN are 2.3 eV for holes and 0.1 for electrons, against a measured 1.2 and 2.8 (Supardan and colleagues, 2019)."], "against_photoemission": "This very pair wasn't compared. In the check's SiO₂ on 4H-SiC, the insulator's conduction edge over the channel's valence edge is 0.13 eV above one group's measured value, and the barrier for holes is 0.88 eV above one group's measured value. This design may miss by another amount.", "quench_ps": 13.8, "partly_crystallised": false, "strongest_bragg_peak_of_the_cations": 0.211, "barriers_ev": {"electrons": 2.085, "holes": 2.63}, "r2scan_gap_at_one_k_point_ev": 2.961, "largest_force_left_ev_angstrom": 0.078, "structure_from_learned_potential": {"lattice_angstrom": [[9.228, 5.328, 0.0], [-9.228, 5.328, 0.0], [0.0, 0.0, 45.8]], "sites_fractional": [["Si", 0.0032, 0.4984, 0.5993], ["Si", 0.1639, 0.8362, 0.5968], ["Si", 0.0003, 0.0021, 0.5967], ["Si", 0.1667, 0.3333, 0.5966], ["Si", 0.3351, 0.6696, 0.5987], ["Si", 0.3321, 0.168, 0.5975], ["Si", 0.495, 0.4979, 0.599], ["Si", 0.6687, 0.8387, 0.5994], ["Si", 0.4923, 0.9936, 0.6007], ["Si", 0.668, 0.3419, 0.5992], ["Si", 0.8388, 0.6729, 0.5985], ["Si", 0.8338, 0.17, 0.5976], ["C", 0.1663, 0.6677, 0.5855], ["C", 0.333, 0.0016, 0.5849], ["C", 0.1665, 0.1675, 0.5834], ["C", 0.3328, 0.5023, 0.5843], ["C", 0.5015, 0.8351, 0.5848], ["C", 0.5002, 0.3352, 0.5845], ["C", 0.6659, 0.6668, 0.5869], ["C", 0.8335, 0.0032, 0.5845], ["C", 0.6622, 0.1673, 0.5871], ["C", 0.8378, 0.5037, 0.5855], ["C", 0.999, 0.8359, 0.5825], ["C", 0.0008, 0.3344, 0.5839], ["Si", 0.1662, 0.6664, 0.5437], ["Si", 0.3337, 0.0005, 0.5435], ["Si", 0.1665, 0.1665, 0.5427], ["Si", 0.3335, 0.5008, 0.5433], ["Si", 0.5004, 0.8338, 0.5437], ["Si", 0.5002, 0.3337, 0.5434], ["Si", 0.6661, 0.6665, 0.5442], ["Si", 0.8331, 0.0004, 0.5433], ["Si", 0.6649, 0.1663, 0.5443], ["Si", 0.8345, 0.5008, 0.5438], ["Si", 0.9997, 0.8336, 0.5425], ["Si", 0.0002, 0.3337, 0.543], ["C", 0.1667, 0.5, 0.5297], ["C", 0.3333, 0.8333, 0.5297], ["C", 0.1667, 1.0, 0.5297], ["C", 0.3333, 0.3333, 0.5297], ["C", 0.5, 0.6667, 0.5297], ["C", 0.5, 0.1667, 0.5297], ["C", 0.6667, 0.5, 0.5297], ["C", 0.8333, 0.8333, 0.5297], ["C", 0.6667, 1.0, 0.5297], ["C", 0.8333, 0.3333, 0.5297], ["C", 0.0, 0.6667, 0.5297], ["C", 0.0, 0.1667, 0.5297], ["Si", 0.1667, 0.5, 0.4884], ["Si", 0.3333, 0.8333, 0.4884], ["Si", 0.1667, 1.0, 0.4884], ["Si", 0.3333, 0.3333, 0.4884], ["Si", 0.5, 0.6667, 0.4884], ["Si", 0.5, 0.1667, 0.4884], ["Si", 0.6667, 0.5, 0.4884], ["Si", 0.8333, 0.8333, 0.4884], ["Si", 0.6667, 1.0, 0.4884], ["Si", 0.8333, 0.3333, 0.4884], ["Si", 0.0, 0.6667, 0.4884], ["Si", 0.0, 0.1667, 0.4884], ["C", 0.1667, 0.6667, 0.4746], ["C", 0.3333, 0.0, 0.4746], ["C", 0.1667, 0.1667, 0.4746], ["C", 0.3333, 0.5, 0.4746], ["C", 0.5, 0.8333, 0.4746], ["C", 0.5, 0.3333, 0.4746], ["C", 0.6667, 0.6667, 0.4746], ["C", 0.8333, 0.0, 0.4746], ["C", 0.6667, 0.1667, 0.4746], ["C", 0.8333, 0.5, 0.4746], ["C", 0.0, 0.8333, 0.4746], ["C", 0.0, 0.3333, 0.4746], ["Si", 0.1667, 0.6667, 0.4334], ["Si", 0.3333, 0.0, 0.4334], ["Si", 0.1667, 0.1667, 0.4334], ["Si", 0.3333, 0.5, 0.4334], ["Si", 0.5, 0.8333, 0.4334], ["Si", 0.5, 0.3333, 0.4334], ["Si", 0.6667, 0.6667, 0.4334], ["Si", 0.8333, 0.0, 0.4334], ["Si", 0.6667, 0.1667, 0.4334], ["Si", 0.8333, 0.5, 0.4334], ["Si", 0.0, 0.8333, 0.4334], ["Si", 0.0, 0.3333, 0.4334], ["C", 1.0, 0.5, 0.4198], ["C", 0.1667, 0.8333, 0.4198], ["C", 0.0, 0.0, 0.4198], ["C", 0.1667, 0.3333, 0.4198], ["C", 0.3333, 0.6667, 0.4198], ["C", 0.3333, 0.1667, 0.4198], ["C", 0.5, 0.5, 0.4198], ["C", 0.6667, 0.8333, 0.4198], ["C", 0.5, 1.0, 0.4198], ["C", 0.6667, 0.3333, 0.4198], ["C", 0.8333, 0.6667, 0.4198], ["C", 0.8333, 0.1667, 0.4198], ["Si", 1.0, 0.5, 0.3784], ["Si", 0.1667, 0.8333, 0.3784], ["Si", 0.0, 0.0, 0.3784], ["Si", 0.1667, 0.3333, 0.3784], ["Si", 0.3333, 0.6667, 0.3784], ["Si", 0.3333, 0.1667, 0.3784], ["Si", 0.5, 0.5, 0.3784], ["Si", 0.6667, 0.8333, 0.3784], ["Si", 0.5, 1.0, 0.3784], ["Si", 0.6667, 0.3333, 0.3784], ["Si", 0.8333, 0.6667, 0.3784], ["Si", 0.8333, 0.1667, 0.3784], ["C", 0.1667, 0.6667, 0.3647], ["C", 0.3333, 0.0, 0.3647], ["C", 0.1667, 0.1667, 0.3647], ["C", 0.3333, 0.5, 0.3647], ["C", 0.5, 0.8333, 0.3647], ["C", 0.5, 0.3333, 0.3647], ["C", 0.6667, 0.6667, 0.3647], ["C", 0.8333, 0.0, 0.3647], ["C", 0.6667, 0.1667, 0.3647], ["C", 0.8333, 0.5, 0.3647], ["C", 0.0, 0.8333, 0.3647], ["C", 0.0, 0.3333, 0.3647], ["H", 0.1667, 0.6667, 0.3413], ["H", 0.3333, 0.0, 0.3413], ["H", 0.1667, 0.1667, 0.3413], ["H", 0.3333, 0.5, 0.3413], ["H", 0.5, 0.8333, 0.3413], ["H", 0.5, 0.3333, 0.3413], ["H", 0.6667, 0.6667, 0.3413], ["H", 0.8333, 0.0, 0.3413], ["H", 0.6667, 0.1667, 0.3413], ["H", 0.8333, 0.5, 0.3413], ["H", 0.0, 0.8333, 0.3413], ["H", 0.0, 0.3333, 0.3413], ["Si", 0.9993, 0.4997, 0.0008], ["Si", 0.1646, 0.8276, 0.9992], ["Si", 0.0058, 0.007, 0.9996], ["Si", 0.1634, 0.3363, 0.0011], ["Si", 0.3414, 0.6647, 0.9989], ["Si", 0.3307, 0.1643, 0.9996], ["Si", 0.4948, 0.4923, 0.0016], ["Si", 0.6704, 0.8397, 0.0023], ["Si", 0.4994, 0.0005, 0.9993], ["Si", 0.6664, 0.3343, 0.9981], ["Si", 0.8312, 0.6749, 0.9979], ["Si", 0.8363, 0.1712, 0.9999], ["C", 0.1714, 0.6653, 0.0127], ["C", 0.331, 0.9974, 0.0129], ["C", 0.1685, 0.1708, 0.0139], ["C", 0.3324, 0.4991, 0.0146], ["C", 0.5006, 0.8349, 0.0135], ["C", 0.4984, 0.3288, 0.0138], ["C", 0.6639, 0.6662, 0.0133], ["C", 0.8389, 0.0053, 0.014], ["C", 0.6669, 0.1668, 0.0128], ["C", 0.8337, 0.5068, 0.0121], ["C", 0.0003, 0.8357, 0.0125], ["C", 0.9984, 0.3348, 0.0155], ["Si", 0.168, 0.6664, 0.0545], ["Si", 0.3329, 0.9996, 0.0545], ["Si", 0.167, 0.1675, 0.055], ["Si", 0.3328, 0.4999, 0.0554], ["Si", 0.4996, 0.8336, 0.055], ["Si", 0.4995, 0.3319, 0.0548], ["Si", 0.6666, 0.6662, 0.055], ["Si", 0.8349, 0.0016, 0.0551], ["Si", 0.6667, 0.1668, 0.0544], ["Si", 0.8332, 0.5016, 0.0542], ["Si", 0.9998, 0.8334, 0.0545], ["Si", 0.9995, 0.3334, 0.0556], ["C", 0.1667, 0.5, 0.0686], ["C", 0.3333, 0.8333, 0.0686], ["C", 0.1667, 1.0, 0.0686], ["C", 0.3333, 0.3333, 0.0686], ["C", 0.5, 0.6667, 0.0686], ["C", 0.5, 0.1667, 0.0686], ["C", 0.6667, 0.5, 0.0686], ["C", 0.8333, 0.8333, 0.0686], ["C", 0.6667, 1.0, 0.0686], ["C", 0.8333, 0.3333, 0.0686], ["C", 0.0, 0.6667, 0.0686], ["C", 0.0, 0.1667, 0.0686], ["Si", 0.1667, 0.5, 0.11], ["Si", 0.3333, 0.8333, 0.11], ["Si", 0.1667, 1.0, 0.11], ["Si", 0.3333, 0.3333, 0.11], ["Si", 0.5, 0.6667, 0.11], ["Si", 0.5, 0.1667, 0.11], ["Si", 0.6667, 0.5, 0.11], ["Si", 0.8333, 0.8333, 0.11], ["Si", 0.6667, 1.0, 0.11], ["Si", 0.8333, 0.3333, 0.11], ["Si", 0.0, 0.6667, 0.11], ["Si", 0.0, 0.1667, 0.11], ["C", 0.1667, 0.6667, 0.1237], ["C", 0.3333, 0.0, 0.1237], ["C", 0.1667, 0.1667, 0.1237], ["C", 0.3333, 0.5, 0.1237], ["C", 0.5, 0.8333, 0.1237], ["C", 0.5, 0.3333, 0.1237], ["C", 0.6667, 0.6667, 0.1237], ["C", 0.8333, 0.0, 0.1237], ["C", 0.6667, 0.1667, 0.1237], ["C", 0.8333, 0.5, 0.1237], ["C", 0.0, 0.8333, 0.1237], ["C", 0.0, 0.3333, 0.1237], ["Si", 0.1667, 0.6667, 0.1649], ["Si", 0.3333, 0.0, 0.1649], ["Si", 0.1667, 0.1667, 0.1649], ["Si", 0.3333, 0.5, 0.1649], ["Si", 0.5, 0.8333, 0.1649], ["Si", 0.5, 0.3333, 0.1649], ["Si", 0.6667, 0.6667, 0.1649], ["Si", 0.8333, 0.0, 0.1649], ["Si", 0.6667, 0.1667, 0.1649], ["Si", 0.8333, 0.5, 0.1649], ["Si", 0.0, 0.8333, 0.1649], ["Si", 0.0, 0.3333, 0.1649], ["C", 1.0, 0.5, 0.1786], ["C", 0.1667, 0.8333, 0.1786], ["C", 0.0, 0.0, 0.1786], ["C", 0.1667, 0.3333, 0.1786], ["C", 0.3333, 0.6667, 0.1786], ["C", 0.3333, 0.1667, 0.1786], ["C", 0.5, 0.5, 0.1786], ["C", 0.6667, 0.8333, 0.1786], ["C", 0.5, 1.0, 0.1786], ["C", 0.6667, 0.3333, 0.1786], ["C", 0.8333, 0.6667, 0.1786], ["C", 0.8333, 0.1667, 0.1786], ["Si", 1.0, 0.5, 0.2199], ["Si", 0.1667, 0.8333, 0.2199], ["Si", 0.0, 0.0, 0.2199], ["Si", 0.1667, 0.3333, 0.2199], ["Si", 0.3333, 0.6667, 0.2199], ["Si", 0.3333, 0.1667, 0.2199], ["Si", 0.5, 0.5, 0.2199], ["Si", 0.6667, 0.8333, 0.2199], ["Si", 0.5, 1.0, 0.2199], ["Si", 0.6667, 0.3333, 0.2199], ["Si", 0.8333, 0.6667, 0.2199], ["Si", 0.8333, 0.1667, 0.2199], ["C", 0.1667, 0.6667, 0.2337], ["C", 0.3333, 0.0, 0.2337], ["C", 0.1667, 0.1667, 0.2337], ["C", 0.3333, 0.5, 0.2337], ["C", 0.5, 0.8333, 0.2337], ["C", 0.5, 0.3333, 0.2337], ["C", 0.6667, 0.6667, 0.2337], ["C", 0.8333, 0.0, 0.2337], ["C", 0.6667, 0.1667, 0.2337], ["C", 0.8333, 0.5, 0.2337], ["C", 0.0, 0.8333, 0.2337], ["C", 0.0, 0.3333, 0.2337], ["H", 0.1667, 0.6667, 0.257], ["H", 0.3333, 0.0, 0.257], ["H", 0.1667, 0.1667, 0.257], ["H", 0.3333, 0.5, 0.257], ["H", 0.5, 0.8333, 0.257], ["H", 0.5, 0.3333, 0.257], ["H", 0.6667, 0.6667, 0.257], ["H", 0.8333, 0.0, 0.257], ["H", 0.6667, 0.1667, 0.257], ["H", 0.8333, 0.5, 0.257], ["H", 0.0, 0.8333, 0.257], ["H", 0.0, 0.3333, 0.257], ["O", 0.1398, 0.5542, 0.7561], ["Si", 0.7174, 0.6457, 0.7067], ["Si", 0.4716, 0.1858, 0.8845], ["Si", 0.4401, 0.5719, 0.944], ["Si", 0.3831, 0.8123, 0.6579], ["Ba", 0.1057, 0.1107, 0.8384], ["O", 0.0234, 0.0205, 0.9635], ["Ba", 0.0552, 0.6114, 0.7076], ["O", 0.1475, 0.8011, 0.9642], ["O", 0.4618, 0.3281, 0.8962], ["O", 0.4255, 0.554, 0.7819], ["Si", 0.3161, 0.3227, 0.6467], ["Si", 0.4698, 0.9655, 0.9292], ["O", 0.9955, 0.3623, 0.9164], ["O", 0.5617, 0.7859, 0.8129], ["O", 0.8474, 0.188, 0.633], ["O", 0.6934, 0.3137, 0.7406], ["O", 0.6543, 0.0446, 0.8369], ["O", 0.2542, 0.7776, 0.679], ["O", 0.8622, 0.1934, 0.9643], ["Si", 0.0061, 0.9206, 0.7127], ["O", 0.4711, 0.4732, 0.9663], ["O", 0.1402, 0.9477, 0.7335], ["O", 0.0074, 0.0735, 0.712], ["O", 0.5866, 0.3904, 0.7859], ["O", 0.0131, 0.2912, 0.681], ["O", 0.5367, 0.5442, 0.6998], ["O", 0.8219, 0.9025, 0.9162], ["O", 0.3631, 0.9612, 0.7586], ["O", 0.1772, 0.3263, 0.6325], ["Ba", 0.2046, 0.3407, 0.7585], ["O", 0.0344, 0.8713, 0.6809], ["O", 0.4389, 0.3142, 0.7342], ["Ba", 0.1539, 0.5329, 0.8777], ["O", 0.8224, 0.7061, 0.9609], ["O", 0.0062, 0.4728, 0.6355], ["Ba", 0.7819, 0.4649, 0.9209], ["O", 0.5888, 0.9301, 0.9164], ["O", 0.3053, 0.312, 0.6821], ["O", 0.3392, 0.4843, 0.9166], ["O", 0.4882, 0.8001, 0.7577], ["O", 0.0393, 0.6684, 0.9099], ["O", 0.0741, 0.3051, 0.8073], ["Si", 0.6773, 0.8736, 0.6698], ["O", 0.5983, 0.6638, 0.928], ["Si", 0.7428, 0.197, 0.7515], ["Si", 0.1389, 0.6384, 0.7846], ["O", 0.1903, 0.2017, 0.9182], ["O", 0.8373, 0.9338, 0.8231], ["Si", 0.4561, 0.3707, 0.7003], ["O", 0.2105, 0.052, 0.7886], ["O", 0.1481, 0.8451, 0.6321], ["O", 0.8687, 0.7028, 0.6339], ["O", 0.6903, 0.5535, 0.7397], ["O", 0.683, 0.8599, 0.6344], ["O", 0.8475, 0.2984, 0.7806], ["Si", 0.6845, 0.9052, 0.8343], ["O", 0.6286, 0.0714, 0.777], ["O", 0.3142, 0.8292, 0.9198], ["Si", 0.0019, 0.3407, 0.9501], ["O", 0.6894, 0.8595, 0.9671], ["O", 0.3546, 0.1029, 0.8601], ["Si", 0.5138, 0.9608, 0.7521], ["O", 0.0244, 0.5325, 0.8097], ["Si", 0.7458, 0.1803, 0.8592], ["Si", 0.9263, 0.323, 0.6552], ["Si", 0.7045, 0.4025, 0.6692], ["Ba", 0.7357, 0.6796, 0.7897], ["Si", 0.7194, 0.9454, 0.8967], ["O", 0.6167, 0.0573, 0.7263], ["O", 0.641, 0.2439, 0.8703], ["Si", 0.1523, 0.8025, 0.9284], ["O", 0.1458, 0.3437, 0.9654], ["O", 0.4833, 0.1078, 0.9138], ["Si", 0.9124, 0.1481, 0.702], ["O", 0.5137, 0.8237, 0.6781], ["O", 0.3241, 0.1847, 0.6331], ["O", 0.2421, 0.3447, 0.8685], ["O", 0.0991, 0.7665, 0.7767], ["O", 0.8156, 0.3448, 0.6763], ["O", 0.6635, 0.3372, 0.9638], ["O", 0.3727, 0.6556, 0.963], ["Si", 0.1669, 0.081, 0.9421], ["O", 0.8047, 0.1131, 0.8842], ["O", 0.4609, 0.9604, 0.6358], ["Si", 0.7461, 0.7884, 0.9434], ["Si", 0.4355, 0.7038, 0.7879], ["O", 0.4623, 0.4684, 0.6345], ["Si", 0.3094, 0.3367, 0.8987], ["Si", 0.6011, 0.3871, 0.7515], ["O", 0.7358, 0.7767, 0.6841], ["Si", 0.9546, 0.353, 0.8079], ["O", 0.6563, 0.8422, 0.868], ["O", 0.6796, 0.3793, 0.6342], ["O", 0.0028, 0.9884, 0.6325], ["O", 0.7818, 0.037, 0.6818], ["O", 0.3396, 0.6784, 0.634], ["O", 0.8849, 0.212, 0.7321], ["Ba", 0.4807, 0.1466, 0.8104], ["O", 0.3067, 0.1455, 0.964], ["O", 0.4902, 0.9909, 0.9638], ["O", 0.5466, 0.3079, 0.6834], ["O", 0.8664, 0.7803, 0.7264], ["Si", 0.2013, 0.9366, 0.7653], ["O", 0.8767, 0.3113, 0.8414], ["O", 0.2977, 0.7144, 0.8011], ["Si", 0.0111, 0.8511, 0.6463], ["O", 0.1489, 0.9507, 0.9212], ["O", 0.7827, 0.5599, 0.6858], ["O", 0.9964, 0.4804, 0.9652]]}, "structure_after_r2scan": {"lattice_angstrom": [[9.228, 5.328, 0.0], [-9.228, 5.328, 0.0], [0.0, 0.0, 45.8]], "sites_fractional": [["Si", 0.0022, 0.4959, 0.5995], ["Si", 0.164, 0.8344, 0.597], ["Si", 0.0003, 0.0001, 0.5969], ["Si", 0.1671, 0.3322, 0.5968], ["Si", 0.3349, 0.6685, 0.5987], ["Si", 0.3322, 0.1669, 0.5977], ["Si", 0.4956, 0.497, 0.599], ["Si", 0.6687, 0.837, 0.5987], ["Si", 0.4933, 0.9926, 0.6005], ["Si", 0.6677, 0.3392, 0.599], ["Si", 0.8383, 0.6706, 0.5982], ["Si", 0.834, 0.1674, 0.5976], ["C", 0.1658, 0.6659, 0.5857], ["C", 0.3332, 0.0005, 0.5851], ["C", 0.1662, 0.166, 0.5836], ["C", 0.3329, 0.5015, 0.5845], ["C", 0.5012, 0.8336, 0.5846], ["C", 0.5005, 0.3339, 0.5845], ["C", 0.666, 0.6656, 0.5867], ["C", 0.8342, 0.0017, 0.5844], ["C", 0.663, 0.1659, 0.5871], ["C", 0.8373, 0.5016, 0.5855], ["C", 0.9994, 0.8344, 0.5826], ["C", 0.0009, 0.3327, 0.5841], ["Si", 0.1659, 0.666, 0.5438], ["Si", 0.3336, 0.0004, 0.5436], ["Si", 0.1663, 0.1662, 0.5429], ["Si", 0.3335, 0.5007, 0.5434], ["Si", 0.5003, 0.8335, 0.5436], ["Si", 0.5002, 0.3334, 0.5435], ["Si", 0.6661, 0.6661, 0.5441], ["Si", 0.8335, 0.0004, 0.5433], ["Si", 0.665, 0.1659, 0.5443], ["Si", 0.8346, 0.5005, 0.5438], ["Si", 0.9998, 0.8334, 0.5426], ["Si", 0.0004, 0.3334, 0.5431], ["C", 0.1667, 0.5, 0.5297], ["C", 0.3333, 0.8333, 0.5297], ["C", 0.1667, 1.0, 0.5297], ["C", 0.3333, 0.3333, 0.5297], ["C", 0.5, 0.6667, 0.5297], ["C", 0.5, 0.1667, 0.5297], ["C", 0.6667, 0.5, 0.5297], ["C", 0.8333, 0.8333, 0.5297], ["C", 0.6667, 1.0, 0.5297], ["C", 0.8333, 0.3333, 0.5297], ["C", 0.0, 0.6667, 0.5297], ["C", 0.0, 0.1667, 0.5297], ["Si", 0.1667, 0.5, 0.4884], ["Si", 0.3333, 0.8333, 0.4884], ["Si", 0.1667, 1.0, 0.4884], ["Si", 0.3333, 0.3333, 0.4884], ["Si", 0.5, 0.6667, 0.4884], ["Si", 0.5, 0.1667, 0.4884], ["Si", 0.6667, 0.5, 0.4884], ["Si", 0.8333, 0.8333, 0.4884], ["Si", 0.6667, 1.0, 0.4884], ["Si", 0.8333, 0.3333, 0.4884], ["Si", 0.0, 0.6667, 0.4884], ["Si", 0.0, 0.1667, 0.4884], ["C", 0.1667, 0.6667, 0.4746], ["C", 0.3333, 0.0, 0.4746], ["C", 0.1667, 0.1667, 0.4746], ["C", 0.3333, 0.5, 0.4746], ["C", 0.5, 0.8333, 0.4746], ["C", 0.5, 0.3333, 0.4746], ["C", 0.6667, 0.6667, 0.4746], ["C", 0.8333, 0.0, 0.4746], ["C", 0.6667, 0.1667, 0.4746], ["C", 0.8333, 0.5, 0.4746], ["C", 0.0, 0.8333, 0.4746], ["C", 0.0, 0.3333, 0.4746], ["Si", 0.1667, 0.6667, 0.4334], ["Si", 0.3333, 0.0, 0.4334], ["Si", 0.1667, 0.1667, 0.4334], ["Si", 0.3333, 0.5, 0.4334], ["Si", 0.5, 0.8333, 0.4334], ["Si", 0.5, 0.3333, 0.4334], ["Si", 0.6667, 0.6667, 0.4334], ["Si", 0.8333, 0.0, 0.4334], ["Si", 0.6667, 0.1667, 0.4334], ["Si", 0.8333, 0.5, 0.4334], ["Si", 0.0, 0.8333, 0.4334], ["Si", 0.0, 0.3333, 0.4334], ["C", 1.0, 0.5, 0.4198], ["C", 0.1667, 0.8333, 0.4198], ["C", 0.0, 0.0, 0.4198], ["C", 0.1667, 0.3333, 0.4198], ["C", 0.3333, 0.6667, 0.4198], ["C", 0.3333, 0.1667, 0.4198], ["C", 0.5, 0.5, 0.4198], ["C", 0.6667, 0.8333, 0.4198], ["C", 0.5, 1.0, 0.4198], ["C", 0.6667, 0.3333, 0.4198], ["C", 0.8333, 0.6667, 0.4198], ["C", 0.8333, 0.1667, 0.4198], ["Si", 1.0, 0.5, 0.3784], ["Si", 0.1667, 0.8333, 0.3784], ["Si", 0.0, 0.0, 0.3784], ["Si", 0.1667, 0.3333, 0.3784], ["Si", 0.3333, 0.6667, 0.3784], ["Si", 0.3333, 0.1667, 0.3784], ["Si", 0.5, 0.5, 0.3784], ["Si", 0.6667, 0.8333, 0.3784], ["Si", 0.5, 1.0, 0.3784], ["Si", 0.6667, 0.3333, 0.3784], ["Si", 0.8333, 0.6667, 0.3784], ["Si", 0.8333, 0.1667, 0.3784], ["C", 0.1667, 0.6667, 0.3647], ["C", 0.3333, 0.0, 0.3647], ["C", 0.1667, 0.1667, 0.3647], ["C", 0.3333, 0.5, 0.3647], ["C", 0.5, 0.8333, 0.3647], ["C", 0.5, 0.3333, 0.3647], ["C", 0.6667, 0.6667, 0.3647], ["C", 0.8333, 0.0, 0.3647], ["C", 0.6667, 0.1667, 0.3647], ["C", 0.8333, 0.5, 0.3647], ["C", 0.0, 0.8333, 0.3647], ["C", 0.0, 0.3333, 0.3647], ["H", 0.1667, 0.6667, 0.3413], ["H", 0.3333, 0.0, 0.3413], ["H", 0.1667, 0.1667, 0.3413], ["H", 0.3333, 0.5, 0.3413], ["H", 0.5, 0.8333, 0.3413], ["H", 0.5, 0.3333, 0.3413], ["H", 0.6667, 0.6667, 0.3413], ["H", 0.8333, 0.0, 0.3413], ["H", 0.6667, 0.1667, 0.3413], ["H", 0.8333, 0.5, 0.3413], ["H", 0.0, 0.8333, 0.3413], ["H", 0.0, 0.3333, 0.3413], ["Si", 0.9984, 0.4979, 0.0008], ["Si", 0.1636, 0.826, 0.9994], ["Si", 0.0047, 0.0046, 0.9999], ["Si", 0.1625, 0.3344, 0.0012], ["Si", 0.3406, 0.6628, 0.999], ["Si", 0.3299, 0.1629, 0.9997], ["Si", 0.494, 0.4908, 0.0018], ["Si", 0.6693, 0.8375, 0.0023], ["Si", 0.4985, 0.9983, 0.9993], ["Si", 0.665, 0.332, 0.9983], ["Si", 0.8302, 0.6721, 0.9984], ["Si", 0.835, 0.1689, 0.0002], ["C", 0.1705, 0.6637, 0.0126], ["C", 0.3305, 0.996, 0.0128], ["C", 0.1675, 0.1692, 0.0139], ["C", 0.3315, 0.4973, 0.0146], ["C", 0.4999, 0.8333, 0.0136], ["C", 0.4977, 0.3276, 0.0138], ["C", 0.6629, 0.6645, 0.0135], ["C", 0.8376, 0.0031, 0.014], ["C", 0.6657, 0.1647, 0.0128], ["C", 0.8329, 0.5045, 0.0122], ["C", 0.9996, 0.8337, 0.0127], ["C", 0.9976, 0.3333, 0.0155], ["Si", 0.168, 0.666, 0.0545], ["Si", 0.3328, 0.9992, 0.0545], ["Si", 0.1668, 0.1673, 0.055], ["Si", 0.3325, 0.4995, 0.0554], ["Si", 0.4994, 0.8332, 0.0549], ["Si", 0.4993, 0.3316, 0.0548], ["Si", 0.6662, 0.6658, 0.055], ["Si", 0.8348, 0.0013, 0.0551], ["Si", 0.6664, 0.1663, 0.0544], ["Si", 0.8331, 0.5013, 0.0542], ["Si", 0.9997, 0.8331, 0.0545], ["Si", 0.9994, 0.3331, 0.0556], ["C", 0.1667, 0.5, 0.0686], ["C", 0.3333, 0.8333, 0.0686], ["C", 0.1667, 1.0, 0.0686], ["C", 0.3333, 0.3333, 0.0686], ["C", 0.5, 0.6667, 0.0686], ["C", 0.5, 0.1667, 0.0686], ["C", 0.6667, 0.5, 0.0686], ["C", 0.8333, 0.8333, 0.0686], ["C", 0.6667, 1.0, 0.0686], ["C", 0.8333, 0.3333, 0.0686], ["C", 0.0, 0.6667, 0.0686], ["C", 0.0, 0.1667, 0.0686], ["Si", 0.1667, 0.5, 0.11], ["Si", 0.3333, 0.8333, 0.11], ["Si", 0.1667, 1.0, 0.11], ["Si", 0.3333, 0.3333, 0.11], ["Si", 0.5, 0.6667, 0.11], ["Si", 0.5, 0.1667, 0.11], ["Si", 0.6667, 0.5, 0.11], ["Si", 0.8333, 0.8333, 0.11], ["Si", 0.6667, 1.0, 0.11], ["Si", 0.8333, 0.3333, 0.11], ["Si", 0.0, 0.6667, 0.11], ["Si", 0.0, 0.1667, 0.11], ["C", 0.1667, 0.6667, 0.1237], ["C", 0.3333, 0.0, 0.1237], ["C", 0.1667, 0.1667, 0.1237], ["C", 0.3333, 0.5, 0.1237], ["C", 0.5, 0.8333, 0.1237], ["C", 0.5, 0.3333, 0.1237], ["C", 0.6667, 0.6667, 0.1237], ["C", 0.8333, 0.0, 0.1237], ["C", 0.6667, 0.1667, 0.1237], ["C", 0.8333, 0.5, 0.1237], ["C", 0.0, 0.8333, 0.1237], ["C", 0.0, 0.3333, 0.1237], ["Si", 0.1667, 0.6667, 0.1649], ["Si", 0.3333, 0.0, 0.1649], ["Si", 0.1667, 0.1667, 0.1649], ["Si", 0.3333, 0.5, 0.1649], ["Si", 0.5, 0.8333, 0.1649], ["Si", 0.5, 0.3333, 0.1649], ["Si", 0.6667, 0.6667, 0.1649], ["Si", 0.8333, 0.0, 0.1649], ["Si", 0.6667, 0.1667, 0.1649], ["Si", 0.8333, 0.5, 0.1649], ["Si", 0.0, 0.8333, 0.1649], ["Si", 0.0, 0.3333, 0.1649], ["C", 1.0, 0.5, 0.1786], ["C", 0.1667, 0.8333, 0.1786], ["C", 0.0, 0.0, 0.1786], ["C", 0.1667, 0.3333, 0.1786], ["C", 0.3333, 0.6667, 0.1786], ["C", 0.3333, 0.1667, 0.1786], ["C", 0.5, 0.5, 0.1786], ["C", 0.6667, 0.8333, 0.1786], ["C", 0.5, 1.0, 0.1786], ["C", 0.6667, 0.3333, 0.1786], ["C", 0.8333, 0.6667, 0.1786], ["C", 0.8333, 0.1667, 0.1786], ["Si", 1.0, 0.5, 0.2199], ["Si", 0.1667, 0.8333, 0.2199], ["Si", 0.0, 0.0, 0.2199], ["Si", 0.1667, 0.3333, 0.2199], ["Si", 0.3333, 0.6667, 0.2199], ["Si", 0.3333, 0.1667, 0.2199], ["Si", 0.5, 0.5, 0.2199], ["Si", 0.6667, 0.8333, 0.2199], ["Si", 0.5, 1.0, 0.2199], ["Si", 0.6667, 0.3333, 0.2199], ["Si", 0.8333, 0.6667, 0.2199], ["Si", 0.8333, 0.1667, 0.2199], ["C", 0.1667, 0.6667, 0.2337], ["C", 0.3333, 0.0, 0.2337], ["C", 0.1667, 0.1667, 0.2337], ["C", 0.3333, 0.5, 0.2337], ["C", 0.5, 0.8333, 0.2337], ["C", 0.5, 0.3333, 0.2337], ["C", 0.6667, 0.6667, 0.2337], ["C", 0.8333, 0.0, 0.2337], ["C", 0.6667, 0.1667, 0.2337], ["C", 0.8333, 0.5, 0.2337], ["C", 0.0, 0.8333, 0.2337], ["C", 0.0, 0.3333, 0.2337], ["H", 0.1667, 0.6667, 0.257], ["H", 0.3333, 0.0, 0.257], ["H", 0.1667, 0.1667, 0.257], ["H", 0.3333, 0.5, 0.257], ["H", 0.5, 0.8333, 0.257], ["H", 0.5, 0.3333, 0.257], ["H", 0.6667, 0.6667, 0.257], ["H", 0.8333, 0.0, 0.257], ["H", 0.6667, 0.1667, 0.257], ["H", 0.8333, 0.5, 0.257], ["H", 0.0, 0.8333, 0.257], ["H", 0.0, 0.3333, 0.257], ["O", 0.1345, 0.5424, 0.7558], ["Si", 0.7185, 0.6373, 0.7056], ["Si", 0.4688, 0.1781, 0.8845], ["Si", 0.4381, 0.5673, 0.944], ["Si", 0.3874, 0.8134, 0.6577], ["Ba", 0.1001, 0.1003, 0.8388], ["O", 0.0223, 0.0169, 0.9637], ["Ba", 0.0604, 0.6064, 0.7063], ["O", 0.1444, 0.7976, 0.9644], ["O", 0.4591, 0.3205, 0.8962], ["O", 0.4175, 0.5343, 0.7841], ["Si", 0.3185, 0.3231, 0.6468], ["Si", 0.467, 0.958, 0.9293], ["O", 0.992, 0.3564, 0.9165], ["O", 0.549, 0.7671, 0.8155], ["O", 0.8479, 0.1816, 0.6331], ["O", 0.6815, 0.2852, 0.7409], ["O", 0.6444, 0.0294, 0.8382], ["O", 0.2615, 0.7825, 0.6795], ["O", 0.8602, 0.1898, 0.9645], ["Si", 0.0025, 0.9117, 0.7129], ["O", 0.4702, 0.47, 0.9664], ["O", 0.1287, 0.9218, 0.734], ["O", 0.0182, 0.0716, 0.7123], ["O", 0.5942, 0.387, 0.7853], ["O", 0.0117, 0.2838, 0.6814], ["O", 0.5373, 0.5397, 0.7019], ["O", 0.8211, 0.8964, 0.9168], ["O", 0.3562, 0.9408, 0.759], ["O", 0.1791, 0.3263, 0.6328], ["Ba", 0.2003, 0.3258, 0.7591], ["O", 0.0278, 0.8595, 0.6812], ["O", 0.4413, 0.3078, 0.7346], ["Ba", 0.1551, 0.5305, 0.8787], ["O", 0.8196, 0.7, 0.9613], ["O", 0.0032, 0.4669, 0.6358], ["Ba", 0.7792, 0.4548, 0.9212], ["O", 0.5833, 0.9201, 0.9158], ["O", 0.3083, 0.3126, 0.6823], ["O", 0.3382, 0.4791, 0.9164], ["O", 0.4798, 0.7781, 0.7598], ["O", 0.0352, 0.6641, 0.9103], ["O", 0.0698, 0.2901, 0.8074], ["Si", 0.6786, 0.8632, 0.6688], ["O", 0.5961, 0.6593, 0.9279], ["Si", 0.7362, 0.1733, 0.7519], ["Si", 0.1303, 0.6216, 0.7849], ["O", 0.1883, 0.1977, 0.9185], ["O", 0.8289, 0.9242, 0.8218], ["Si", 0.4568, 0.3659, 0.7008], ["O", 0.2085, 0.0414, 0.788], ["O", 0.1477, 0.8421, 0.6324], ["O", 0.8684, 0.6979, 0.6337], ["O", 0.7051, 0.5394, 0.7379], ["O", 0.684, 0.859, 0.6335], ["O", 0.8408, 0.2757, 0.7806], ["Si", 0.6779, 0.8923, 0.8348], ["O", 0.6207, 0.0507, 0.778], ["O", 0.3103, 0.8221, 0.9203], ["Si", 0.9994, 0.3365, 0.9504], ["O", 0.6874, 0.8541, 0.9671], ["O", 0.3522, 0.0956, 0.8599], ["Si", 0.5069, 0.9386, 0.7534], ["O", 0.0129, 0.513, 0.8091], ["Si", 0.7402, 0.1679, 0.8596], ["Si", 0.9254, 0.3159, 0.6552], ["Si", 0.7043, 0.3943, 0.6689], ["Ba", 0.729, 0.6737, 0.7872], ["Si", 0.7176, 0.9368, 0.8971], ["O", 0.6131, 0.0301, 0.7275], ["O", 0.6384, 0.2355, 0.8705], ["Si", 0.1492, 0.798, 0.9287], ["O", 0.1439, 0.3412, 0.9654], ["O", 0.48, 0.0999, 0.9137], ["Si", 0.9154, 0.1387, 0.7021], ["O", 0.5172, 0.8195, 0.6775], ["O", 0.3255, 0.1847, 0.6334], ["O", 0.2399, 0.3374, 0.8685], ["O", 0.0944, 0.7537, 0.7788], ["O", 0.8121, 0.333, 0.6764], ["O", 0.6609, 0.3324, 0.964], ["O", 0.3724, 0.6524, 0.963], ["Si", 0.1655, 0.0774, 0.9424], ["O", 0.8025, 0.104, 0.8845], ["O", 0.4639, 0.9604, 0.6357], ["Si", 0.7439, 0.7818, 0.9438], ["Si", 0.4252, 0.6833, 0.7902], ["O", 0.4643, 0.4684, 0.6347], ["Si", 0.3076, 0.3306, 0.8987], ["Si", 0.6061, 0.3761, 0.7509], ["O", 0.7314, 0.7574, 0.6806], ["Si", 0.9479, 0.3349, 0.8079], ["O", 0.6599, 0.8323, 0.8686], ["O", 0.6783, 0.3712, 0.6341], ["O", 0.0026, 0.9843, 0.6329], ["O", 0.7885, 0.0229, 0.682], ["O", 0.339, 0.678, 0.6341], ["O", 0.8805, 0.1928, 0.7325], ["Ba", 0.4788, 0.1409, 0.8099], ["O", 0.3055, 0.143, 0.9641], ["O", 0.4891, 0.985, 0.9638], ["O", 0.5472, 0.3043, 0.6836], ["O", 0.8513, 0.7815, 0.7261], ["Si", 0.1962, 0.9204, 0.7658], ["O", 0.8704, 0.2949, 0.8411], ["O", 0.2857, 0.6917, 0.8026], ["Si", 0.0091, 0.8457, 0.6463], ["O", 0.1481, 0.9472, 0.9215], ["O", 0.7857, 0.5528, 0.6848], ["O", 0.9939, 0.4766, 0.9652]]}, "definitions": "The barrier for holes is the channel's valence edge less the insulator's, and that for electrons is the insulator's conduction edge less the channel's. By our own rule, the glass's valence edge passes over one filled level for every 20 anions, which in oxides usually puts it 0.2 to 0.7 eV under the highest, and with nitrogen can put it further. Its conduction edge passes over up to as many empty levels that are spread over fewer than ten atoms.", "run_times": ["r²SCAN and HSE06 on the channel's crystal (8 atoms): 8 s on 16 vCPUs (Intel Xeon).", "melt, quench and vibrations of the glass with PET-MAD, 6 runs (112 atoms): 2,638 to 3,218 s each on 4 vCPUs (AMD EPYC).", "r²SCAN relaxation of the glass in the DFT code, 6 runs (112 atoms): 131 to 828 s each on 16 vCPUs (AMD EPYC, Intel Xeon).", "levels of the glass in the DFT code, once with HSE06 and twice with dielectric-dependent PBE0, 6 runs (112 atoms): 359 to 433 s each on 16 vCPUs (AMD EPYC).", "melt and quench of the insulator on the channel with PET-MAD, 10 runs (278 atoms): 1,139 to 3,439 s each on 16 vCPUs (AMD EPYC, Intel Xeon).", "r²SCAN relaxation of the stack in the DFT code, 10 runs (374 atoms): 170 to 473 s each on 16 vCPUs (Intel Xeon)."]}